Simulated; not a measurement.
{"formula": "Y2CuAu3Ge4", "space_group": "P-4m2", "property": "Mössbauer parameters", "of": {"nucleus": "197Au"}, "method": {"name": "r²SCAN", "program": "dft", "known_error": "Those of linear gold(I) were 11 to 38% too small, and those of square-planar gold(III) up to 1.9 mm/s off, most of all where the measured one is near zero."}, "notes": ["Spin–orbit coupling is left out, which can move the gradients at and beside Au. In our tests it moved some heavy elements' by next to nothing, and Bi's in Bi₂Se₃ by over half.", "The line was fitted to shifts from −1.47 to +2.45 mm/s, so one outside that range may be further off."], "structure": {"cell": {"a": 4.144, "c": 11.203}, "sites": [["Y", "2g", 0, 0.5, 0.2253], ["Cu", "1a", 0, 0, 0], ["Au", "1b", 0.5, 0.5, 0], ["Au", "2g", 0, 0.5, 0.648], ["Ge", "1c", 0.5, 0.5, 0.5], ["Ge", "1d", 0, 0, 0.5], ["Ge", "2g", 0, 0.5, 0.8687]], "relaxed_in": "r²SCAN", "starting_structure": "a calculated one from the Alexandria database"}, "values": {"sites": {"Au1": {"isomer_shift_mm_per_s": null, "quadrupole_splitting_mm_per_s": -1.05, "Vzz_1e21_V_per_m2": -9.92, "asymmetry": 0, "Vzz_axis": "along c"}, "Au2": {"isomer_shift_mm_per_s": null, "quadrupole_splitting_mm_per_s": -1.54, "Vzz_1e21_V_per_m2": -14.5, "asymmetry": 0.02, "Vzz_axis": "along c (towards a neighbouring Ge)"}}}, "ground_state": {"method": "r²SCAN", "program": "dft", "energy_above_hull_meV_per_atom": 71, "magnetic_order": "none"}, "notes_on_the_results": {"notes": ["The parameters are for atoms at rest. Velocities are for the γ ray of 77.3 keV. The splitting has the sign of eQVzz, for the ground level's tabulated quadrupole moment Q of +547 mb (Stone, IAEA, INDC(NDS)-0833, 2021). A site's number counts its element's sites in the structure's order.", "At Au1 the isomer shift comes out as +2.38 mm/s.", "At Au2 the isomer shift comes out as +3.39 mm/s.", "By Löwdin's projections in the DFT code, Au1's d orbitals hold 9.57 electrons, and dxy + dx²−y² − (dxz + dyz)/2 − dz² is +0.05, with z along the axis of Vzz; Au2's d orbitals hold 9.54 electrons, and dxy + dx²−y² − (dxz + dyz)/2 − dz² is +0.05, with z along the axis of Vzz. These counts move charge from anions to cations, so they compare only between sites with like neighbours, and to about 0.03 electron. A positive imbalance makes Vzz more positive, but uneven p orbitals, which aren't counted, often outweigh it.", "The isomer shift is against a source in Pt, from the density at the nucleus by a straight line that is fitted to the measured shifts of 12 sites. It misses those by nearly a fifth of their range, so the shift isn't given as a value."]}, "run_times": {"this_property": ["r²SCAN single point with electric field gradients (10 atoms, 1,960 k-points): 6.0 min on 4 vCPUs (Intel Xeon).", "r²SCAN single point with electric field gradients on a coarser k-mesh as a check (10 atoms, 968 k-points): 56 s on 4 vCPUs (Intel Xeon).", "r²SCAN single point (10 atoms, 432 k-points): 44 s on 4 vCPUs (AMD EPYC).", "Together these used 31 vCPU-minutes."]}}